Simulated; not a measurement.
{"formula": "Rb3H6TeO6Cl3", "space_group": "R-3c", "property": "large polarons", "method": {"name": "r²SCAN, by Fröhlich's model and Feynman's solution of it, from the band masses, the Born charges and the vibrations at Γ", "program": "dft", "known_error": "In our tests on six simple semiconductors and halides, the electrons' coupling lay within 20% of the value that follows from measurements in five (listed by Devreese, arXiv:cond-mat/0004497) and was half of it in CuCl (whose measured phonon we took from memory), and holes, edges of d or f bands and compounds of Pb, Bi or Po weren't tested."}, "notes": ["The values leave out spin–orbit coupling.", "The remaining notes are on the crystal's structure and ground state.", "The gap in r²SCAN is typically 20 to 30% too narrow, by our tests."], "values": {"electron_frohlich_coupling": null, "electron_polaron_binding_meV": null, "electron_polaron_mass_m_e": null, "hole_frohlich_coupling": null, "hole_polaron_binding_meV": null, "hole_polaron_mass_m_e": null, "mean_longitudinal_polar_phonon_meV": null}, "structure": {"cell": {"a": 14.614, "c": 10.533}, "sites": [["Rb", "18e", 0.4539, 0, 0.25], ["H", "36f", 0.0599, 0.1459, 0.3469], ["Te", "6b", 0, 0, 0], ["Cl", "18e", 0.2349, 0, 0.25], ["O", "36f", 0.022, 0.1197, 0.8995]], "relaxed_in": "r²SCAN", "starting_structure": "a calculated one from the Materials Project"}, "ground_state": {"method": "r²SCAN", "program": "dft", "energy_above_hull_meV_per_atom": 0, "magnetic_order": "none"}, "notes_on_the_results": {"notes": ["A vibration at Γ is too near zero to tell whether the crystal would distort. It lies at 15i cm⁻¹, and its kinetic energy is 52% Rb, 22% Cl, 14% Te and 12% O. The model can't be solved with that vibration. ε∞, which doesn't depend on the vibrations, is 2.42."]}, "run_times": {"this_property": ["r²SCAN DFPT Γ-point phonons, permittivity and Born charges with their ground state (38 atoms, 3×3×3 k-mesh): 19 min on 16 vCPUs (AMD EPYC).", "r²SCAN single point with band energies, 2 runs (38 atoms, 3×3×3 k-mesh): 22 s (bands at 56 k-points) and 27 s (bands at 105 k-points) on 16 vCPUs (AMD EPYC).", "Together these used 5.3 vCPU-hours."]}}